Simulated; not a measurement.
{"formula": "GaPTeSe3", "space_group": "P1", "property": "orbital make-up of the electronic states", "method": {"name": "r²SCAN+rVV10, with Löwdin's projections of the states", "program": "our DFT code", "known_error": "In our tests on 61 crystals, our DFT code and VASP agreed within 0.05 eV on a centre and 1 point on a share nine times in ten, but another choice of orbitals often changes a share by 10 to 60% of itself, and typically moves a centre by 0.1 eV, or by 0.3 for an early metal's d and 0.7 for a metal's p."}, "notes": ["Our DFT code projects the states on free atoms' orbitals, made orthogonal by Löwdin's method, and our own script averages over energy, so counts and shares are approximate.", "A shell's centre is the mean energy of the middle 80% of its filled states, over all its element's atoms, and its marks are the means around their 10% and 90% points. Its count includes its share of the bonds, so a formally empty shell has one too.", "Energies are from the valence-band top, and states are counted down to −17 eV. A shell may have gaps between its marks, so its centre is a mean and needn't be a level. Weight in a distant band can pull a mark far out, and the centre too.", "The shares of the highest filled and the lowest empty state are means over any states that are degenerate with them. Those within 0.3 eV can differ, since a flatter band nearby can outweigh that state.", "The rest of the states lies in shells that aren't named, such as most elements' outer s, or in no orbital, as between the atoms.", "These states are calculated without spin–orbit coupling, which would split Se 4p and Te 5p.", "The remaining notes are on the crystal's structure and ground state.", "Without spin–orbit coupling, a narrow gap in r²SCAN+rVV10 of a compound of Sb, Te, Hg or Tl can be too wide as well as too narrow."], "values": {"filled_shells": {"Ga 4s": {"electrons_per_atom": 1.1, "centre_eV": -7.24, "lower_mark_eV": -13.2, "upper_mark_eV": -3.7}, "Ga 4p": {"electrons_per_atom": 1.8, "centre_eV": null, "lower_mark_eV": null, "upper_mark_eV": -1.6}, "P 3p": {"electrons_per_atom": 3.0, "centre_eV": null, "lower_mark_eV": null, "upper_mark_eV": -3.2}, "Te 5s": {"electrons_per_atom": 1.8, "centre_eV": -10.48, "lower_mark_eV": -12.0, "upper_mark_eV": -4.8}, "Te 5p": {"electrons_per_atom": 4.1, "centre_eV": -2.09, "lower_mark_eV": -5.8, "upper_mark_eV": -0.4}, "Se 4p": {"electrons_per_atom": 4.3, "centre_eV": -2.72, "lower_mark_eV": -6.4, "upper_mark_eV": -0.7}}, "shares_within_0.3_eV_of_the_valence_band_top_percent": {"Te 5p": 50, "Se 4p": 44, "Ga 4p": 1, "P 3p": 1, "the rest": 3}, "shares_within_0.3_eV_of_the_conduction_band_bottom_percent": {"Se 4p": 38, "Te 5p": 22, "Ga 4p": 7, "P 3p": 2, "Ga 4s": 1, "the rest": 29}, "shares_of_the_highest_filled_state_percent": {"Te 5p": 53, "Se 4p": 42, "P 3p": 1, "Ga 4p": 1, "Ga 4s": 1, "the rest": 3}, "shares_of_the_lowest_empty_state_percent": {"Se 4p": 39, "Te 5p": 22, "Ga 4p": 7, "Ga 4s": 1, "the rest": 30}}, "structure": {"cell": {"a": 5.804, "b": 5.954, "c": 6.246, "alpha": 116.29, "beta": 117.35, "gamma": 90.65}, "sites": [["Ga", "1a", 0, 0, 0], ["P", "1a", 0.262, 0.7711, 0.5082], ["Te", "1a", 0.8555, 0.41, 0.2354], ["Se", "1a", 0.1556, 0.1139, 0.75], ["Se", "1a", 0.3775, 0.8747, 0.2634], ["Se", "1a", 0.5966, 0.6492, 0.7539]], "relaxed_in": "r²SCAN+rVV10", "starting_structure": "a calculated one from the Open Quantum Materials Database"}, "ground_state": {"method": "r²SCAN+rVV10", "program": "our DFT code", "energy_above_hull_meV_per_atom": 59, "magnetic_order": "none"}, "notes_on_the_results": {"notes": ["Part of Ga 4p lies far down, among the s bands, which pull its lower mark down to −13.8 eV, and can pull its centre too, which comes out at −5.43 eV, so neither is given as a value.", "Part of P 3p lies far down, among the s bands, which pull its lower mark down to −13.1 eV, and can pull its centre too, which comes out at −6.29 eV, so neither is given as a value."]}, "run_times": {"this_property": ["Our DFT code, r²SCAN+rVV10 single point with density of states (6 atoms, 150 k-points, 1,452-point k-mesh for the density of states): 62 s on 16 vCPUs (AMD EPYC)."]}}